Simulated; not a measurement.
{"material": "amorphous SiO₂/largely crystalline HfO₂ with an oxide layer of Tc, at 10.9×10¹⁴ cations/cm²", "family": "thinner and thicker dipole layers between amorphous silica and largely crystalline hafnia", "design": {"dopant": "Tc", "codopant": null, "share": 50, "cations": 12}, "added_cations_1e14_per_cm2": {"Tc": 10.88}, "method": "Learned potentials made this structure. NEP89 quenched the two films, and PET-MAD relaxed them, and then, with every mass set to 25 u, melted the middle of the stack at 5000 K, held it at 3200 K for 4.5 ps, cooled it to 1400 K in 9 ps and then to 100 K, and relaxed it. r²SCAN at 500 eV (PAW, Γ point, dipole correction) then relaxed it for up to 12 steps, towards 0.12 eV/Å. Atoms tagged 0 stayed where the potentials put them, and those tagged 2 moved as one body. The undoped stacks' and crystalline oxides' values were calculated beforehand in the DFT code, with the same PAW files. A threshold shift is the vacuum step of a blank, which is the same stack with a layer of HfO₂, less this stack's. In trials with Tc alone, at eight cations a cell, no chain of bonds joined the silica to the hafnia in 8 of 11 cells. The shift of such a cell is that of two separate faces with the oxide between them, and not of a bonded gate stack. The blank's layer has as many cations as this one. What HSE06 adds to the blank is taken from a blank with eight. No cell was tested for whether bonds still join the silica to the hafnia.", "check_against_measurements": "At this dose the method failed its check. With La, Al and Y, mean shifts from the blank were 0.37 V off, where predicting no shift gives 0.29, though the three came out in the measured order. From the stack with no layer, which wasn't the check's zero, they were 0.20 V off. The measured values were interpolated or scaled from other doses, and the other elements and quantities are unchecked at this one. No measured shift was compared for Tc.", "limits": "There is no silicon channel, gate metal or fixed charge, and the layer was put at the interface by hand. The potentials have no explicit long-range electrostatics. PET-MAD's energies favour large dipoles more than r²SCAN's do, so it probably exaggerates differences between layers. The slab's free faces can set its gap. The melt's height is fixed by an assumed volume for each oxide, which the added thickness mostly repeats.", "note": "This is one small glass. Its step scatters from glass to glass by 0.6 to 1.2 V, depending on the layer, so only the mean of many is a prediction. A state's shares are as the DFT code divides it among the atoms, and another division would give other shares.", "zero_of_the_shifts": "The blank only adds HfO₂ to HfO₂, which should shift nothing, yet its vacuum step lies 0.41 ± 0.05 V from that of the stack with no layer, for an unknown cause. So the zero of these shifts is unsure by about that much, and those from the blank were mostly more negative than the measured ones.", "r2SCAN": {"vacuum_step_hafnia_less_silica_eV": -1.393, "slab_gap_eV": 1.418, "highest_filled_state_shares": {"O": 0.93, "Si": 0.0, "Hf": 0.05, "Tc": 0.02}, "lowest_empty_state_shares": {"O": 0.48, "Si": 0.0, "Hf": 0.03, "Tc": 0.49}, "threshold_shift_V": -0.436, "largest_force_left_eV_per_angstrom": 0.719, "dopants": {"Tc": {"effective_coordination_number": 4.07, "oxygen_bond_angstrom": 1.733, "share_of_its_oxygens_on_Si": 0.08, "share_of_its_oxygens_on_Hf": 0.41}}, "Si_O_Si_bridges": 46, "oxygens_on_one_Si": 4, "O_O_bonds": 0}, "structure_from_the_learned_potentials": {"cell_angstrom": [10.5, 10.5, 35.0], "elements": "O Si O O O O Si O O O Si O O O Si O O Si O Si O Si O O O Si O Si Si O Si Si O O O O Si O O O O O Si O O O O O Si Si Si Si O O O O O O O O Si O O Si Si Si O O Si O Si O O Hf O Hf Hf Hf Hf O Hf O Hf Hf O O Hf O Hf O Hf O Hf O O Hf O O O Hf O Hf O O O O O O O O O O Hf O O O O O O O O O O O Hf Hf Hf O Hf O O Hf O O O O Hf O Hf O Hf O O O O O O O Tc Tc O Tc O Tc O O O O O Tc O O O O O O O O O O O O O O O O Tc Tc O O O O O O O O O O Tc Tc Tc Tc O Tc O O O O", "tags": "010100001001101001000101011101000010001111011110110101011011111010010011112211221221121212112222111112212221122121222111122212211112121112222121111111111111111111111111111111111111111111111111111111", "positions_angstrom": [[2.121, 7.28, 5.072], [5.984, 8.857, 9.778], [10.264, 1.556, 7.807], [4.327, 1.549, 13.778], [2.691, 8.242, 7.562], [8.355, 8.876, 6.627], [4.831, 10.38, 5.956], [0.05, 10.174, 5.847], [6.647, 0.799, 12.424], [6.27, 8.581, 8.195], [0.687, 0.964, 6.584], [2.952, 0.074, 12.17], [1.394, 2.756, 9.827], [10.127, 7.461, 5.444], [8.574, 8.648, 13.439], [0.096, 8.623, 7.859], [5.405, 4.219, 6.222], [5.879, 6.036, 9.884], [1.073, 3.748, 7.412], [0.381, 2.865, 8.567], [3.674, 9.359, 5.378], [8.974, 2.763, 10.628], [3.021, 3.514, 5.549], [5.291, 7.479, 10.284], [0.8, 4.905, 5.089], [2.79, 1.304, 13.254], [7.509, 3.355, 10.881], [5.475, 1.878, 12.678], [0.868, 6.426, 5.656], [6.054, 3.333, 13.05], [1.425, 3.586, 5.837], [3.498, 0.993, 8.179], [4.831, 1.484, 5.482], [4.603, 10.494, 7.549], [7.322, 9.424, 10.528], [6.742, 6.724, 6.465], [9.913, 8.779, 6.397], [4.023, 2.496, 7.781], [2.957, 0.765, 9.642], [9.91, 5.914, 10.762], [8.777, 10.04, 12.671], [7.508, 6.324, 10.038], [6.857, 8.356, 6.709], [1.69, 4.887, 11.287], [2.789, 3.567, 15.468], [9.493, 3.405, 9.233], [5.492, 4.961, 11.026], [1.055, 6.288, 7.275], [0.961, 6.302, 10.977], [6.666, 4.27, 11.906], [1.317, 7.613, 8.165], [8.474, 6.313, 11.361], [0.813, 2.128, 5.434], [8.817, 7.584, 12.275], [2.126, 0.716, 7.326], [1.697, 6.085, 14.844], [2.143, 2.559, 12.431], [6.137, 9.443, 5.713], [8.701, 1.159, 10.628], [1.481, 7.151, 9.7], [3.882, 0.468, 10.896], [10.143, 3.112, 11.727], [1.963, 8.316, 17.507], [5.452, 5.758, 6.836], [7.824, 0.132, 11.512], [3.242, 7.932, 6.044], [4.287, 6.706, 6.229], [4.886, 9.89, 10.311], [4.372, 2.923, 6.238], [5.309, 5.519, 8.442], [1.226, 3.323, 11.349], [7.746, 5.343, 12.449], [0.712, 1.982, 26.057], [6.051, 3.203, 25.788], [2.523, 3.351, 27.906], [4.273, 4.765, 28.392], [9.148, 7.068, 20.678], [9.425, 3.06, 25.808], [4.272, 10.012, 28.406], [6.027, 5.877, 28.112], [7.796, 0.546, 24.519], [9.522, 3.347, 27.91], [0.772, 4.763, 28.392], [4.098, 5.574, 24.209], [5.892, 5.777, 14.714], [2.522, 0.625, 28.11], [9.606, 8.323, 25.768], [4.272, 8.638, 29.878], [0.666, 0.549, 24.513], [7.769, 3.39, 29.865], [2.468, 8.42, 25.771], [9.145, 0.4, 19.887], [9.524, 2.096, 29.494], [2.522, 8.599, 27.922], [4.269, 3.393, 29.863], [0.774, 10.011, 28.406], [1.496, 5.663, 18.033], [2.718, 4.978, 20.698], [4.342, 3.966, 22.847], [4.38, 0.587, 24.497], [8.886, 4.22, 24.061], [7.775, 4.763, 28.396], [0.772, 6.197, 29.923], [6.074, 9.821, 24.275], [4.273, 0.954, 29.923], [6.02, 3.353, 27.908], [6.02, 8.6, 27.923], [2.664, 6.409, 25.486], [7.779, 1.909, 26.082], [0.773, 0.953, 29.924], [0.776, 3.392, 29.863], [4.787, 7.272, 25.076], [2.523, 7.344, 29.502], [2.31, 4.36, 24.435], [7.778, 6.197, 29.926], [9.522, 0.62, 28.115], [6.025, 0.625, 28.112], [5.395, 6.147, 21.512], [5.176, 8.226, 19.684], [0.596, 4.496, 26.229], [0.723, 7.161, 26.502], [9.524, 5.875, 28.108], [9.521, 8.596, 27.921], [4.273, 6.198, 29.922], [6.019, 8.543, 25.801], [7.771, 10.01, 28.408], [6.023, 2.101, 29.493], [0.542, 5.595, 23.357], [2.556, 2.953, 25.831], [0.833, 9.763, 26.182], [4.345, 1.923, 26.058], [2.524, 2.102, 29.492], [3.094, 6.605, 22.85], [2.522, 5.877, 28.107], [6.067, 1.852, 24.252], [2.492, 1.67, 17.38], [1.901, 8.036, 22.476], [7.773, 0.952, 29.928], [9.524, 7.343, 29.502], [0.773, 8.638, 29.878], [6.025, 7.346, 29.503], [7.534, 7.244, 25.29], [7.768, 8.637, 29.879], [9.49, 9.714, 24.302], [4.452, 2.966, 20.22], [9.597, 8.703, 14.723], [1.132, 0.204, 22.327], [0.057, 2.756, 19.193], [3.424, 3.624, 21.367], [1.326, 7.23, 18.614], [2.585, 0.831, 19.872], [2.309, 7.19, 13.738], [6.401, 0.373, 19.974], [2.683, 0.428, 21.476], [7.923, 2.973, 19.953], [10.088, 7.585, 18.948], [8.88, 4.45, 17.843], [4.818, 5.655, 18.821], [9.547, 1.727, 24.224], [6.465, 7.191, 15.406], [3.151, 9.255, 21.35], [1.185, 7.276, 12.259], [3.835, 6.707, 13.226], [9.531, 6.31, 25.151], [2.788, 9.455, 24.035], [7.841, 9.674, 26.255], [1.87, 1.026, 14.55], [7.818, 0.672, 22.386], [2.113, 2.535, 21.731], [4.35, 4.439, 26.135], [7.775, 4.474, 26.283], [9.724, 5.143, 20.514], [5.233, 7.909, 16.292], [8.06, 6.371, 22.691], [0.945, 7.835, 24.31], [7.421, 6.457, 19.607], [0.96, 5.85, 24.96], [1.836, 2.284, 15.971], [2.508, 1.497, 24.394], [0.062, 7.826, 21.74], [4.123, 0.96, 22.337], [8.232, 9.475, 17.196], [7.099, 8.389, 14.096], [2.411, 8.695, 14.466], [8.645, 0.875, 15.303], [7.729, 6.781, 16.427], [0.255, 10.46, 16.771], [6.261, 4.964, 24.323], [5.674, 6.63, 19.896], [9.312, 10.026, 16.035], [7.801, 10.46, 20.788], [7.93, 5.687, 24.25], [7.859, 8.709, 20.99], [9.263, 3.82, 19.353], [4.227, 9.706, 26.23], [4.673, 1.844, 11.254], [0.274, 2.842, 16.231], [2.106, 7.394, 20.131]]}, "structure_after_r2SCAN": {"cell_angstrom": [10.5, 10.5, 35.0], "elements": "O Si O O O O Si O O O Si O O O Si O O Si O Si O Si O O O Si O Si Si O Si Si O O O O Si O O O O O Si O O O O O Si Si Si Si O O O O O O O O Si O O Si Si Si O O Si O Si O O Hf O Hf Hf Hf Hf O Hf O Hf Hf O O Hf O Hf O Hf O Hf O O Hf O O O Hf O Hf O O O O O O O O O O Hf O O O O O O O O O O O Hf Hf Hf O Hf O O Hf O O O O Hf O Hf O Hf O O O O O O O Tc Tc O Tc O Tc O O O O O Tc O O O O O O O O O O O O O O O O Tc Tc O O O O O O O O O O Tc Tc Tc Tc O Tc O O O O", "tags": "010100001001101001000101011101000010001111011110110101011011111010010011112211221221121212112222111112212221122121222111122212211112121112222121111111111111111111111111111111111111111111111111111111", "positions_angstrom": [[2.121, 7.28, 5.072], [6.016, 8.838, 9.789], [10.264, 1.556, 7.807], [4.343, 1.522, 13.775], [2.691, 8.242, 7.562], [8.355, 8.876, 6.627], [4.831, 10.38, 5.956], [0.05, 10.174, 5.847], [6.682, 0.761, 12.464], [6.27, 8.581, 8.195], [0.687, 0.964, 6.584], [2.973, 0.044, 12.168], [1.408, 2.748, 9.813], [10.127, 7.461, 5.444], [8.625, 8.531, 13.455], [0.096, 8.623, 7.859], [5.405, 4.219, 6.222], [5.927, 6.0, 9.873], [1.073, 3.748, 7.412], [0.381, 2.865, 8.567], [3.674, 9.359, 5.378], [9.015, 2.709, 10.663], [3.021, 3.514, 5.549], [5.374, 7.444, 10.312], [0.8, 4.905, 5.089], [2.813, 1.282, 13.237], [7.537, 3.269, 10.898], [5.506, 1.84, 12.69], [0.868, 6.426, 5.656], [6.077, 3.299, 13.041], [1.425, 3.586, 5.837], [3.498, 0.993, 8.179], [4.831, 1.484, 5.482], [4.603, 10.494, 7.549], [7.344, 9.417, 10.546], [6.742, 6.724, 6.465], [9.913, 8.779, 6.397], [4.023, 2.496, 7.781], [2.981, 0.761, 9.649], [9.968, 5.879, 10.753], [8.778, 9.966, 12.758], [7.561, 6.25, 9.991], [6.857, 8.356, 6.709], [1.748, 4.877, 11.279], [2.866, 3.413, 15.77], [9.493, 3.366, 9.257], [5.542, 4.916, 11.005], [1.055, 6.288, 7.275], [1.01, 6.289, 10.975], [6.704, 4.22, 11.895], [1.317, 7.613, 8.165], [8.518, 6.263, 11.32], [0.813, 2.128, 5.434], [8.828, 7.548, 12.221], [2.126, 0.716, 7.326], [1.882, 6.016, 14.763], [2.187, 2.535, 12.403], [6.137, 9.443, 5.713], [8.784, 1.101, 10.717], [1.504, 7.16, 9.702], [3.906, 0.434, 10.895], [10.188, 3.115, 11.735], [2.009, 7.471, 17.513], [5.452, 5.758, 6.836], [7.865, 0.082, 11.574], [3.242, 7.932, 6.044], [4.287, 6.706, 6.229], [4.884, 9.838, 10.305], [4.372, 2.923, 6.238], [5.309, 5.519, 8.442], [1.267, 3.316, 11.339], [7.8, 5.288, 12.41], [1.222, 1.248, 26.157], [6.517, 2.458, 25.878], [3.016, 2.617, 27.995], [4.766, 4.031, 28.481], [9.402, 6.254, 20.911], [9.941, 2.304, 25.887], [4.766, 9.278, 28.495], [6.52, 5.143, 28.201], [8.307, -0.215, 24.619], [10.015, 2.613, 27.999], [1.266, 4.028, 28.481], [4.579, 4.926, 24.119], [5.923, 5.641, 14.64], [3.016, -0.109, 28.199], [10.113, 7.54, 25.881], [4.765, 7.904, 29.966], [1.2, -0.202, 24.624], [8.262, 2.656, 29.954], [2.931, 7.662, 25.9], [9.9, -0.47, 20.102], [10.017, 1.362, 29.583], [3.015, 7.865, 28.011], [4.763, 2.659, 29.952], [1.267, 9.277, 28.495], [1.888, 4.872, 18.362], [2.489, 4.213, 21.021], [4.674, 3.355, 22.636], [4.856, -0.148, 24.626], [9.341, 3.458, 24.151], [8.268, 4.029, 28.484], [1.266, 5.463, 30.012], [6.549, 9.088, 24.386], [4.767, 0.22, 30.011], [6.513, 2.619, 27.997], [6.514, 7.866, 28.011], [3.196, 5.674, 25.549], [8.283, 1.18, 26.162], [1.267, 0.219, 30.013], [1.269, 2.657, 29.952], [5.324, 6.531, 25.106], [3.016, 6.61, 29.59], [2.815, 3.648, 24.449], [8.272, 5.463, 30.015], [10.016, -0.114, 28.204], [6.518, -0.109, 28.201], [5.761, 5.887, 22.368], [5.685, 7.606, 20.082], [1.134, 3.776, 26.25], [1.258, 6.437, 26.622], [10.018, 5.141, 28.197], [10.014, 7.862, 28.01], [4.766, 5.464, 30.01], [6.504, 7.805, 25.896], [8.265, 9.276, 28.497], [6.517, 1.367, 29.582], [0.895, 4.712, 23.434], [3.054, 2.27, 25.909], [1.317, 9.028, 26.295], [4.82, 1.185, 26.182], [3.017, 1.367, 29.58], [3.245, 5.928, 23.02], [3.015, 5.143, 28.196], [6.534, 1.123, 24.364], [3.062, 1.124, 17.255], [2.147, 7.428, 22.508], [8.267, 0.218, 30.016], [10.018, 6.609, 29.59], [1.266, 7.904, 29.966], [6.518, 6.612, 29.592], [8.05, 6.443, 25.511], [8.262, 7.903, 29.968], [10.003, 8.962, 24.429], [4.314, 2.409, 20.013], [9.739, 8.459, 14.655], [1.647, -0.765, 22.393], [0.649, 2.049, 19.585], [3.5, 2.932, 21.374], [1.562, 6.463, 18.774], [3.268, -0.019, 19.994], [2.406, 7.23, 13.732], [7.136, -0.223, 19.893], [3.267, -0.379, 21.612], [8.647, 1.841, 20.734], [10.317, 6.652, 19.123], [9.016, 3.298, 18.414], [4.802, 5.054, 19.827], [10.064, 0.969, 24.319], [6.354, 7.077, 15.389], [3.728, 8.439, 21.598], [1.247, 7.253, 12.276], [3.961, 6.908, 13.176], [10.056, 5.518, 25.279], [3.164, 8.792, 24.234], [8.325, 8.926, 26.341], [1.888, 1.015, 14.531], [8.297, -0.216, 22.51], [2.489, 1.595, 21.918], [4.817, 3.7, 26.179], [8.263, 3.757, 26.358], [10.044, 4.332, 20.852], [4.989, 7.798, 16.043], [8.505, 5.674, 22.942], [1.335, 7.068, 24.418], [7.536, 5.504, 20.197], [1.502, 5.126, 24.945], [2.108, 1.969, 16.153], [3.012, 0.827, 24.47], [0.315, 7.041, 21.926], [4.684, 0.229, 22.437], [8.83, 8.994, 17.387], [7.179, 8.242, 14.166], [2.384, 8.695, 14.542], [9.031, 0.565, 15.617], [7.433, 6.699, 16.615], [0.795, 9.944, 16.676], [6.716, 4.168, 24.404], [5.914, 6.033, 20.623], [9.738, 9.636, 16.128], [8.414, 9.76, 20.838], [8.379, 4.893, 24.467], [8.264, 7.999, 20.974], [9.71, 2.86, 19.876], [4.728, 8.95, 26.336], [4.722, 1.792, 11.256], [0.596, 2.311, 16.806], [2.364, 6.899, 20.239]]}, "run_times": ["melt and quench of 2 cells with the learned potential PET-MAD, 64 runs (198 atoms): 2,517 to 8,341 s each on 4 vCPUs (AMD EPYC, Intel Xeon).", "r²SCAN relaxation, 91 runs (198 atoms): 390 to 1,770 s each on 16 vCPUs (AMD EPYC, Intel Xeon).", "HSE06 single point (198 atoms): 1,706 s on 16 vCPUs (AMD EPYC).", "r²SCAN relaxation, 2 runs (198 atoms): 1,779 to 1,845 s each on 16 vCPUs (AMD EPYC, Intel Xeon)."]}